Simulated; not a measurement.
{"material": "amorphous Al₀.₇Mg₀.₃O₁.₃₅ on GaSb", "family": "amorphous insulators on silicon, germanium and other cubic channels", "design": {"channel": "GaSb", "host": "Al", "guest": "Mg", "share": 0.3, "nitrogen": 0}, "what": "one cell of amorphous Al₀.₇Mg₀.₃O₁.₃₅", "formula": "Al38Mg16O73", "method": "Quenched from the melt with the learned potential PET-MAD, which also gave the vibrations, and relaxed with its cell in r²SCAN (our DFT code). The gap with vibrations is from one snapshot, so its difference from the gap at rest is noisy. A gap is at Γ. It passes over one filled level for every 20 anions, and up to as many empty ones that are spread over fewer than ten atoms. Our DFT code is version 0.2.0, and VASP is version 6.6.1, in our patched build r10. PET-MAD gives forces in two ways, as the gradient of its energy and by a quicker direct prediction, which needn't agree with it. This cell was quenched with the gradient, and the glasses in the method's own check against measurements with the direct forces. The optical permittivity is from r²SCAN in VASP.", "check_against_measurements": {"summary": "This method failed its check, against internal photoemission from one group on 12 channels and photoemission from seven groups on silicon. Between channels, a change in the insulator's conduction edge over the channel's valence edge was 0.68 eV off (root mean square), where 0.5 was allowed and predicting no change gives 0.70. A change of insulator was 0.69 eV off for electrons, against 0.64, and 0.87 for holes, against 0.92. Without silica, both were about twice as far off as predicting no change. Against internal photoemission, the conduction edges of insulators other than silica lay 0.5 eV too low on silicon, on average, and 0.5 eV too high on germanium. Barriers for holes were 0.7 eV too high on average, and Al₂O₃'s and HfO₂'s on silicon 0.9 to 2.3 eV too high. Nine of the alloy channels weren't compared, SiGe among them. The channel's gap, which the barrier for electrons subtracts, is unchecked, as are the density, the permittivity and the bonds.", "properties": {}}, "caveats": ["By our own rule, a cell is partly crystallised if its cations' strongest Bragg peak is over half a perfect crystal's. Glassy ones have 0.15 to 0.4 of it, and some lie between.", "The hybrid's gaps of these glasses can miss those of real films by about 2 eV either way. Silica's is 9.9 eV against a measured 8.9 (Afanas'ev and Stesmans, 2000)."], "quench_ps": 13.8, "partly_crystallised": false, "density_g_cm3": 2.802, "optical_permittivity_zz": 2.64, "gap_ev": {"r2scan": 3.939, "hse06": 5.0, "dielectric_dependent_pbe0": 7.018, "dielectric_dependent_pbe0_with_vibrations": 6.96}, "cations": {"Al": {"anions_around": 4.158, "median_bond_angstrom": 1.779}, "Mg": {"anions_around": 4.75, "median_bond_angstrom": 2.043}}, "largest_force_left_ev_angstrom": 0.012, "structure_from_learned_potential": {"lattice_angstrom": [[11.504, 0.0, 0.0], [0.0, 11.504, 0.0], [0.0, 0.0, 11.504]], "sites_fractional": [["O", 0.8697, 0.2935, 0.9236], ["O", 0.0051, 0.9204, 0.0114], ["Al", 0.7579, 0.9526, 0.2804], ["O", 0.4142, 0.5364, 0.2148], ["O", 0.0819, 0.7837, 0.1721], ["Al", 0.0582, 0.2227, 0.4375], ["O", 0.2671, 0.6595, 0.3532], ["O", 0.069, 0.3455, 0.5212], ["O", 0.4014, 0.5518, 0.5808], ["Al", 0.5968, 0.7612, 0.3483], ["O", 0.2574, 0.8669, 0.3135], ["Al", 0.94, 0.2737, 0.0634], ["O", 0.7455, 0.6818, 0.6298], ["Al", 0.2225, 0.5152, 0.3941], ["O", 0.5736, 0.9406, 0.8489], ["Al", 0.9226, 0.3751, 0.7928], ["O", 0.8829, 0.6856, 0.2727], ["Al", 0.2299, 0.8765, 0.717], ["Al", 0.615, 0.4635, 0.0403], ["O", 0.4786, 0.762, 0.2307], ["Al", 0.5247, 0.7938, 0.8616], ["Al", 0.2456, 0.0927, 0.5528], ["Al", 0.1496, 0.7589, 0.3065], ["Al", 0.3577, 0.6517, 0.6832], ["O", 0.1345, 0.4801, 0.2725], ["O", 0.0009, 0.2592, 0.3045], ["Al", 0.4871, 0.218, 0.0823], ["Mg", 0.3769, 0.5003, 0.9095], ["O", 0.8895, 0.1328, 0.1099], ["Mg", 0.9772, 0.4944, 0.5384], ["Al", 0.5335, 0.0758, 0.2619], ["O", 0.5812, 0.3135, 0.0105], ["O", 0.6287, 0.616, 0.3593], ["O", 0.8659, 0.4124, 0.6476], ["O", 0.5447, 0.2218, 0.2248], ["O", 0.8707, 0.9081, 0.1833], ["O", 0.8671, 0.6924, 0.0293], ["O", 0.5316, 0.0213, 0.6266], ["Al", 0.8628, 0.026, 0.5254], ["Al", 0.6355, 0.6427, 0.7235], ["O", 0.3392, 0.2301, 0.0558], ["Mg", 0.8814, 0.5168, 0.9967], ["Mg", 0.2454, 0.5199, 0.142], ["O", 0.8969, 0.4729, 0.385], ["Al", 0.8712, 0.76, 0.6606], ["Al", 0.6335, 0.0152, 0.9705], ["O", 0.206, 0.2083, 0.8684], ["O", 0.5744, 0.084, 0.4098], ["O", 0.7224, 0.8369, 0.3693], ["O", 0.4007, 0.1327, 0.8006], ["O", 0.7582, 0.915, 0.9834], ["O", 0.3434, 0.0127, 0.4716], ["O", 0.7292, 0.4564, 0.942], ["Al", 0.0082, 0.892, 0.8578], ["Mg", 0.8868, 0.7798, 0.4155], ["O", 0.4253, 0.3686, 0.8193], ["O", 0.8468, 0.0364, 0.3704], ["O", 0.4973, 0.3055, 0.6032], ["O", 0.7218, 0.1303, 0.9329], ["Mg", 0.2778, 0.774, 0.9379], ["O", 0.6662, 0.2754, 0.7693], ["Mg", 0.7839, 0.5524, 0.283], ["O", 0.2612, 0.9361, 0.0293], ["Al", 0.3724, 0.7747, 0.3463], ["Al", 0.4343, 0.6609, 0.1046], ["Mg", 0.6177, 0.2599, 0.3819], ["O", 0.9733, 0.0292, 0.8166], ["Mg", 0.0899, 0.1359, 0.7575], ["Mg", 0.3222, 0.0886, 0.9507], ["O", 0.8902, 0.8008, 0.8102], ["Al", 0.9262, 0.7632, 0.1542], ["O", 0.1737, 0.1245, 0.4191], ["O", 0.9616, 0.1462, 0.5245], ["O", 0.4593, 0.788, 0.9994], ["O", 0.2442, 0.7537, 0.6206], ["O", 0.2557, 0.2255, 0.6247], ["O", 0.1466, 0.5483, 0.523], ["O", 0.989, 0.4902, 0.8637], ["Mg", 0.7216, 0.4523, 0.5625], ["O", 0.4981, 0.066, 0.0307], ["Al", 0.4392, 0.4197, 0.5169], ["Al", 0.3156, 0.267, 0.7677], ["Al", 0.2029, 0.3742, 0.5843], ["Al", 0.4902, 0.9814, 0.4885], ["O", 0.3909, 0.0278, 0.243], ["O", 0.4863, 0.8296, 0.4383], ["O", 0.0859, 0.2581, 0.0708], ["Al", 0.1154, 0.6951, 0.5531], ["Al", 0.1303, 0.9233, 0.1075], ["O", 0.8828, 0.879, 0.5619], ["Al", 0.8728, 0.9946, 0.0525], ["O", 0.6648, 0.7155, 0.8623], ["O", 0.7315, 0.2853, 0.5109], ["Al", 0.7896, 0.7741, 0.9247], ["O", 0.2974, 0.3947, 0.457], ["O", 0.2331, 0.443, 0.9877], ["O", 0.1264, 0.023, 0.2218], ["Al", 0.7084, 0.2901, 0.9188], ["Mg", 0.9736, 0.0982, 0.2551], ["O", 0.9166, 0.4143, 0.1373], ["Al", 0.8622, 0.2494, 0.5971], ["O", 0.5404, 0.4103, 0.4029], ["O", 0.9825, 0.6641, 0.6194], ["Mg", 0.6259, 0.1734, 0.6184], ["O", 0.6573, 0.4806, 0.1855], ["O", 0.6387, 0.9883, 0.1941], ["Mg", 0.4192, 0.9195, 0.1096], ["O", 0.6164, 0.497, 0.6914], ["Al", 0.2098, 0.2917, 0.0015], ["Mg", 0.1544, 0.513, 0.8436], ["Mg", 0.8372, 0.1225, 0.8013], ["O", 0.2831, 0.6716, 0.0786], ["Al", 0.465, 0.0048, 0.7597], ["O", 0.9553, 0.2396, 0.7286], ["O", 0.4952, 0.7106, 0.732], ["Al", 0.2545, 0.0241, 0.3207], ["Al", 0.5444, 0.5071, 0.2866], ["O", 0.1409, 0.8282, 0.8305], ["O", 0.2163, 0.4042, 0.7307], ["O", 0.2928, 0.6248, 0.8219], ["Al", 0.9907, 0.4104, 0.2759], ["O", 0.3648, 0.8897, 0.7886], ["O", 0.7832, 0.1037, 0.6358], ["O", 0.5026, 0.5592, 0.0055], ["O", 0.0632, 0.7668, 0.4278], ["O", 0.1803, 0.0087, 0.6616], ["Al", 0.5494, 0.3677, 0.7345]]}, "structure_after_r2scan": {"lattice_angstrom": [[11.465, 0.003, -0.283], [0.003, 11.411, -0.149], [-0.283, -0.149, 11.704]], "sites_fractional": [["O", 0.8738, 0.2958, 0.9212], ["O", 0.0053, 0.9213, 0.0098], ["Al", 0.7596, 0.9458, 0.2813], ["O", 0.4128, 0.5377, 0.2114], ["O", 0.0802, 0.7835, 0.1724], ["Al", 0.053, 0.2228, 0.4393], ["O", 0.2685, 0.6596, 0.3544], ["O", 0.0681, 0.3459, 0.5248], ["O", 0.3947, 0.5473, 0.5852], ["Al", 0.6005, 0.7677, 0.3451], ["O", 0.26, 0.867, 0.3078], ["Al", 0.9468, 0.2716, 0.0597], ["O", 0.7374, 0.6774, 0.6322], ["Al", 0.2206, 0.516, 0.3956], ["O", 0.5737, 0.9359, 0.8411], ["Al", 0.9249, 0.3776, 0.7951], ["O", 0.8848, 0.686, 0.271], ["Al", 0.2242, 0.8778, 0.7213], ["Al", 0.6174, 0.4579, 0.0473], ["O", 0.4777, 0.7628, 0.2278], ["Al", 0.5198, 0.7928, 0.8642], ["Al", 0.2409, 0.0887, 0.5526], ["Al", 0.1497, 0.7611, 0.3073], ["Al", 0.3502, 0.6475, 0.6868], ["O", 0.1353, 0.4797, 0.2699], ["O", 0.0001, 0.2589, 0.305], ["Al", 0.4975, 0.2108, 0.0832], ["Mg", 0.38, 0.4972, 0.9107], ["O", 0.8919, 0.1346, 0.1076], ["Mg", 0.977, 0.494, 0.5346], ["Al", 0.5312, 0.0783, 0.277], ["O", 0.5876, 0.306, 0.0124], ["O", 0.6289, 0.6203, 0.3565], ["O", 0.8731, 0.4201, 0.6509], ["O", 0.556, 0.2174, 0.2266], ["O", 0.8683, 0.9098, 0.1809], ["O", 0.8677, 0.6931, 0.028], ["O", 0.5282, 0.0208, 0.629], ["Al", 0.8609, 0.0284, 0.5226], ["Al", 0.6281, 0.647, 0.7243], ["O", 0.3482, 0.2226, 0.052], ["Mg", 0.8842, 0.5154, 0.9989], ["Mg", 0.2451, 0.5194, 0.1411], ["O", 0.9022, 0.4743, 0.379], ["Al", 0.8633, 0.7623, 0.6572], ["Al", 0.6368, 0.0165, 0.9558], ["O", 0.2075, 0.2046, 0.8645], ["O", 0.5688, 0.0964, 0.4249], ["O", 0.7335, 0.8321, 0.3713], ["O", 0.4048, 0.1334, 0.804], ["O", 0.7572, 0.9147, 0.9824], ["O", 0.3392, 0.0121, 0.4713], ["O", 0.7279, 0.455, 0.9514], ["Al", 0.0053, 0.8928, 0.8582], ["Mg", 0.894, 0.774, 0.4206], ["O", 0.4283, 0.3684, 0.8157], ["O", 0.8478, 0.0376, 0.3689], ["O", 0.4991, 0.3068, 0.5992], ["O", 0.7256, 0.13, 0.9239], ["Mg", 0.2775, 0.7739, 0.9397], ["O", 0.6702, 0.2779, 0.7681], ["Mg", 0.7825, 0.5547, 0.2864], ["O", 0.264, 0.9333, 0.0335], ["Al", 0.3749, 0.7731, 0.3399], ["Al", 0.4332, 0.6594, 0.1033], ["Mg", 0.6238, 0.2723, 0.3806], ["O", 0.9706, 0.0284, 0.812], ["Mg", 0.0856, 0.1329, 0.7542], ["Mg", 0.3273, 0.0785, 0.946], ["O", 0.8862, 0.7979, 0.8085], ["Al", 0.9246, 0.7622, 0.1562], ["O", 0.1649, 0.12, 0.4206], ["O", 0.96, 0.1496, 0.5267], ["O", 0.4595, 0.7865, 0.9988], ["O", 0.2382, 0.7524, 0.6279], ["O", 0.2605, 0.2237, 0.6241], ["O", 0.143, 0.5536, 0.5169], ["O", 0.991, 0.4943, 0.8695], ["Mg", 0.7227, 0.4651, 0.5797], ["O", 0.5107, 0.0588, 0.0305], ["Al", 0.4365, 0.4185, 0.5147], ["Al", 0.3154, 0.2642, 0.7702], ["Al", 0.2062, 0.3717, 0.586], ["Al", 0.487, 0.984, 0.4903], ["O", 0.388, 0.0351, 0.2471], ["O", 0.4909, 0.8343, 0.4327], ["O", 0.0934, 0.2555, 0.0653], ["Al", 0.1112, 0.6998, 0.5485], ["Al", 0.1345, 0.9205, 0.1077], ["O", 0.8784, 0.8822, 0.5645], ["Al", 0.875, 0.9937, 0.0525], ["O", 0.6611, 0.7144, 0.8631], ["O", 0.7329, 0.2988, 0.5125], ["Al", 0.7904, 0.7726, 0.922], ["O", 0.2912, 0.3912, 0.4575], ["O", 0.2399, 0.4376, 0.9863], ["O", 0.1258, 0.0234, 0.2193], ["Al", 0.711, 0.2909, 0.9183], ["Mg", 0.9738, 0.0956, 0.2546], ["O", 0.9219, 0.4113, 0.1337], ["Al", 0.8623, 0.2544, 0.5973], ["O", 0.5317, 0.415, 0.4021], ["O", 0.9716, 0.6713, 0.5984], ["Mg", 0.6211, 0.174, 0.605], ["O", 0.6555, 0.4706, 0.1939], ["O", 0.6217, 0.9708, 0.22], ["Mg", 0.4328, 0.9203, 0.1165], ["O", 0.6138, 0.4986, 0.6989], ["Al", 0.2166, 0.2855, 0.9996], ["Mg", 0.1561, 0.5113, 0.8474], ["Mg", 0.8347, 0.126, 0.7945], ["O", 0.2813, 0.6695, 0.0732], ["Al", 0.463, 0.0044, 0.7566], ["O", 0.9531, 0.2411, 0.73], ["O", 0.4876, 0.7139, 0.7317], ["Al", 0.2532, 0.0258, 0.3207], ["Al", 0.5424, 0.5077, 0.2871], ["O", 0.1379, 0.8305, 0.83], ["O", 0.2133, 0.4035, 0.7316], ["O", 0.2939, 0.6236, 0.824], ["Al", 0.9921, 0.4101, 0.2735], ["O", 0.3596, 0.8963, 0.7955], ["O", 0.7806, 0.1087, 0.6269], ["O", 0.5058, 0.5565, 0.012], ["O", 0.0686, 0.778, 0.4261], ["O", 0.1767, 0.0076, 0.6585], ["Al", 0.5493, 0.3669, 0.7334]]}, "run_times": ["r²SCAN and HSE06 on the channel's crystal in our DFT code (8 atoms): 64 s on 16 vCPUs (AMD EPYC).", "melt and quench of the insulator on the channel with PET-MAD, 10 runs (288 atoms): 866 to 2,105 s each on 16 vCPUs (AMD EPYC, Intel Xeon).", "r²SCAN relaxation of the stack in our DFT code, 10 runs (288 atoms): 220 to 825 s each on 16 vCPUs (AMD EPYC, Intel Xeon).", "melt, quench and vibrations of the glass with PET-MAD, on its energy's gradient, 6 runs (127 atoms): 3,859 to 5,765 s each on 4 vCPUs (AMD EPYC).", "r²SCAN relaxation of the glass in our DFT code, 6 runs (127 atoms): 131 to 364 s each on 16 vCPUs (AMD EPYC, Intel Xeon).", "levels of the glass in our DFT code, once with HSE06 and twice with dielectric-dependent PBE0, 6 runs (127 atoms): 166 to 451 s each on 16 vCPUs (AMD EPYC, Intel Xeon)."]}